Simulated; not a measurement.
{"formula": "Cs2TlZn2F7", "space_group": "I4/mmm", "property": "band gap", "method": {"name": "HSE06, without phonons or spin–orbit coupling, but for the values that name the coupling", "program": "dft"}, "notes": ["The change that spin–orbit coupling makes to the gap is from HSE06 made self-consistent with it.", "In our tests on five halides of Tl or Pb, HSE06's gap with the coupling was 0.4 to 1.0 eV narrower than the measured one.", "Coordinates of k are in the reciprocal axes of the conventional cell."], "structure": {"cell": {"a": 4.2, "c": 22.787}, "sites": [["Cs", "4e", 0, 0, 0.1845], ["Tl", "2a", 0, 0, 0], ["Zn", "4e", 0, 0, 0.4113], ["F", "2b", 0, 0, 0.5], ["F", "4e", 0, 0, 0.3238], ["F", "8g", 0, 0.5, 0.089]], "relaxed_in": "r²SCAN", "starting_structure": "a calculated one from the Alexandria database"}, "values": {"band_gap_eV": 5.56, "gap_type": "indirect", "valence_top_at": "zone-boundary point k = (0.5, 0, 0.5)", "conduction_bottom_at": "zone-boundary point k = (0, 0, 1)", "least_direct_gap_eV": 5.92, "least_direct_gap_at": "zone-boundary point k = (0.5, 0, 0.5)", "band_gap_with_spin_orbit_eV": 5.48, "least_direct_gap_with_spin_orbit_eV": 5.69}, "ground_state": {"method": "r²SCAN", "program": "dft", "energy_above_hull_meV_per_atom": 13, "band_gap_eV": 4.82, "band_gap_with_spin_orbit_eV": 4.74, "magnetic_order": "none"}, "notes_on_the_results": {"on_the_method": {"known_error": "In our tests on ten ionic halides to which it gave 4 to 6 eV, HSE06 was 1.1 to 2.6 eV narrower than the measured band gap."}}, "run_times": {"this_property": ["HSE06 single point with band energies, 2 runs (12 atoms, 25 k-points): 7 s (bands at 5 k-points) and 9 s (bands at 2 k-points) on 16 vCPUs.", "HSE06+SOC single point with band energies (12 atoms, 25 k-points, bands at 2 k-points): 36 s on 16 vCPUs (AMD EPYC).", "Together these used 14 vCPU-minutes."]}}